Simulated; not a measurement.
{"formula": "Ba2PtSi", "space_group": "P2_1/m", "property": "band gap", "method": {"name": "HSE06, without phonons or spin–orbit coupling", "program": "dft", "known_error": "In our tests HSE06 closed several narrow gaps, of up to 0.3 eV, and an optical one of 0.75 eV. A zero can also be false where the real crystal has a lower symmetry."}, "structure": {"cell": {"a": 5.97, "b": 4.553, "c": 9.346, "beta": 99.68}, "sites": [["Ba", "2e", 0.2265, 0.25, 0.4348], ["Ba", "2e", 0.7261, 0.25, 0.9167], ["Pt", "2e", 0.1828, 0.25, 0.773], ["Si", "2e", 0.7044, 0.25, 0.264]], "relaxed_in": "r²SCAN", "starting_structure": "a guess, made by putting other elements into a known structure and scaling its cell"}, "values": {"band_gap_eV": 0.0, "band_gap_with_spin_orbit_eV": null}, "ground_state": {"method": "r²SCAN", "program": "dft", "energy_above_hull_meV_per_atom": 71, "band_gap_eV": 0.0, "band_gap_with_spin_orbit_eV": 0.0, "magnetic_order": "none"}, "notes_on_the_results": {"notes": ["HSE06 with spin–orbit coupling wasn't run, since so plain a metal would have no gap with it either."]}, "run_times": {"this_property": ["HSE06 single point with band energies (8 atoms, 72 k-points, bands at 15 k-points): 26 s on 16 vCPUs (AMD EPYC)."]}}